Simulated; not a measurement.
{"formula": "TiNb2O7", "space_group": "P1", "property": "orbital make-up of the electronic states", "method": {"name": "r²SCAN, with Löwdin's projections of the states", "program": "our DFT code", "known_error": "In our tests on 61 crystals, our DFT code and VASP agreed within 0.05 eV on a centre and 1 point on a share nine times in ten, but another choice of orbitals often changes a share by 10 to 60% of itself, and typically moves a centre by 0.1 eV, or by 0.3 for an early metal's d and 0.7 for a metal's p."}, "notes": ["Our DFT code projects the states on free atoms' orbitals, made orthogonal by Löwdin's method, and our own script averages over energy, so counts and shares are approximate.", "A shell's centre is the mean energy of the middle 80% of its filled states, over all its element's atoms, and its marks are the means around their 10% and 90% points. Its count includes its share of the bonds, so a formally empty shell has one too.", "What a shell has below the lowest energy that is counted, as in the 2s bands of N, O and F, is left out, so its count can be short.", "Energies are from the valence-band top, and states are counted down to −12 eV. A shell may have gaps between its marks, so its centre is a mean and needn't be a level. Weight in a distant band can pull a mark far out, and the centre too.", "The shares of the highest filled and the lowest empty state are means over any states that are degenerate with them. Those within 0.3 eV can differ, since a flatter band nearby can outweigh that state.", "The rest of the states lies in shells that aren't named, such as most elements' outer s, or in no orbital, as between the atoms. Most metals' empty p shells aren't projected on, so their neighbours' counts and shares take in part of that weight.", "The remaining notes are on the crystal's structure and ground state.", "The gap in r²SCAN is typically 20 to 30% too narrow, by our tests."], "structure": {"cell": {"a": 7.596, "b": 10.395, "c": 11.296, "alpha": 66.68, "beta": 80.31, "gamma": 79.5}, "sites": [["Ti", "1a", 0, 0, 0], ["Ti", "1a", 0.09, 0.6432, 0.0009], ["Ti", "1a", 0.3568, 0.2222, 0.3761], ["Ti", "1a", 0.4859, 0.3315, 0.7368], ["Ti", "1a", 0.5917, 0.6299, 0.0126], ["Ti", "1a", 0.7965, 0.0729, 0.7466], ["Nb", "1a", 0.044, 0.4879, 0.3581], ["Nb", "1a", 0.299, 0.0716, 0.7389], ["Nb", "1a", 0.3929, 0.6941, 0.7451], ["Nb", "1a", 0.4045, 0.3718, 0.0124], ["Nb", "1a", 0.428, 0.8642, 0.3731], ["Nb", "1a", 0.5015, 0.9967, 0.0039], ["Nb", "1a", 0.5365, 0.4885, 0.3744], ["Nb", "1a", 0.8519, 0.2131, 0.3892], ["Nb", "1a", 0.8874, 0.7116, 0.7405], ["Nb", "1a", 0.9064, 0.3718, 0.014], ["Nb", "1a", 0.933, 0.8576, 0.3578], ["Nb", "1a", 0.9824, 0.3363, 0.7343], ["O", "1a", 0.0076, 0.4155, 0.5598], ["O", "1a", 0.0308, 0.1042, 0.777], ["O", "1a", 0.0489, 0.8209, 0.9901], ["O", "1a", 0.071, 0.5501, 0.1757], ["O", "1a", 0.0921, 0.2677, 0.3766], ["O", "1a", 0.1309, 0.6885, 0.7964], ["O", "1a", 0.1471, 0.4245, 0.995], ["O", "1a", 0.1893, 0.8544, 0.3795], ["O", "1a", 0.2442, 0.2827, 0.7497], ["O", "1a", 0.2579, 0.0193, 0.9535], ["O", "1a", 0.3021, 0.4344, 0.3711], ["O", "1a", 0.3199, 0.157, 0.5655], ["O", "1a", 0.341, 0.8847, 0.7584], ["O", "1a", 0.3581, 0.6022, 0.9715], ["O", "1a", 0.3821, 0.2906, 0.1874], ["O", "1a", 0.4019, 0.0411, 0.3894], ["O", "1a", 0.4171, 0.7538, 0.572], ["O", "1a", 0.4329, 0.4846, 0.7899], ["O", "1a", 0.4577, 0.2204, 0.9568], ["O", "1a", 0.4683, 0.9523, 0.1782], ["O", "1a", 0.489, 0.6699, 0.3602], ["O", "1a", 0.5089, 0.4105, 0.5646], ["O", "1a", 0.5318, 0.1024, 0.7777], ["O", "1a", 0.5486, 0.8166, 0.9936], ["O", "1a", 0.57, 0.5482, 0.181], ["O", "1a", 0.5917, 0.2667, 0.3781], ["O", "1a", 0.6308, 0.6885, 0.7926], ["O", "1a", 0.6458, 0.4268, 0.9962], ["O", "1a", 0.6932, 0.8424, 0.3799], ["O", "1a", 0.7422, 0.2829, 0.7512], ["O", "1a", 0.7587, 0.0199, 0.9517], ["O", "1a", 0.8007, 0.4383, 0.3711], ["O", "1a", 0.8214, 0.1572, 0.5728], ["O", "1a", 0.8392, 0.8919, 0.7567], ["O", "1a", 0.8579, 0.6032, 0.9727], ["O", "1a", 0.883, 0.2901, 0.188], ["O", "1a", 0.8921, 0.035, 0.3902], ["O", "1a", 0.919, 0.758, 0.5703], ["O", "1a", 0.9322, 0.4894, 0.7892], ["O", "1a", 0.9565, 0.2219, 0.9565], ["O", "1a", 0.965, 0.9528, 0.1721], ["O", "1a", 1.0054, 0.6673, 0.3586]], "relaxed_in": "r²SCAN", "starting_structure": "a calculated one from the Materials Project"}, "values": {"filled_shells": {"Ti 3d": {"electrons_per_atom": 1.9, "centre_eV": -3.07, "lower_mark_eV": -4.7, "upper_mark_eV": -1.3}, "Nb 4d": {"electrons_per_atom": 2.5, "centre_eV": -3.66, "lower_mark_eV": -5.1, "upper_mark_eV": -1.8}, "O 2p": {"electrons_per_atom": 4.8, "centre_eV": -2.35, "lower_mark_eV": -4.6, "upper_mark_eV": -0.6}}, "shares_within_0.3_eV_of_the_valence_band_top_percent": {"O 2p": 97, "Ti 3d": 1, "Nb 4d": 1, "the rest": 1}, "shares_within_0.3_eV_of_the_conduction_band_bottom_percent": {"Nb 4d": 51, "Ti 3d": 44, "O 2p": 5, "the rest": 1}, "shares_of_the_highest_filled_state_percent": {"O 2p": 97, "Ti 3d": 1, "Nb 4d": 1, "the rest": 1}, "shares_of_the_lowest_empty_state_percent": {"Nb 4d": 53, "Ti 3d": 44, "O 2p": 2}}, "ground_state": {"method": "r²SCAN", "program": "our DFT code", "energy_above_hull_meV_per_atom": 5, "magnetic_order": "none"}, "run_times": {"this_property": ["Our DFT code, r²SCAN single point with density of states (60 atoms, 36 k-points, 288-point k-mesh for the density of states): 18 min on 16 vCPUs (AMD EPYC)."]}}